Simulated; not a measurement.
{"material": "amorphous La₂O₃", "defect": "interstitial H", "method": "These results are calculated by density functional theory, in the hybrid HSE06 unless a key names another functional. The film is modelled by 6 periodic cells, with no surface, which were chosen from 9 for a low energy and a wide gap. First the learned potential PET-MAD-S 1.6 quenched them from the melt at about 400 K/ps, with springs to keep hot anions from pairing. r²SCAN then aged each by keeping whichever of over 100 local disturbances lowered it, and r²SCAN+rVV10 relaxed it to zero stress. Plain r²SCAN then relaxed its atoms once more. Each site is a random hollow of a cell. The film only relaxes about the defect, and isn't melted or annealed with it, so an impurity that was there during growth may be bonded otherwise. The search can move the defect by a bond or more, and to another place at each charge. Our plane-wave PAW DFT code relaxed each charge at fixed volume and spin, first in r²SCAN (500 eV) from distorted starts and from the neighbouring charges' structures, and then in HSE06 (450 eV) from the best of those, at Γ. Spin–orbit coupling and zero-point motion are left out. Charged cells have Kumagai and Oba's correction, and vertical levels that of Gake et al., both in our own code, with the film's dielectric constants from perturbation theory in r²SCAN, at Γ in one to three of its cells.", "known_error": "In our tests, mostly on vacancies, H and main-group guests in oxides and nitrides, a site's thermodynamic level in HSE06 moved by 0.05 eV in VASP at the same structures (root mean square), by 0.2 in a cell four times as large, and by 0.2 with 60% more starts, which moved a mean of six sites by 0.1. Most hardly moved, and a few by 1 eV or more. Those starts moved HSE06's vertical levels by 0.4 eV, and formation energies in both HSE06 and r²SCAN by 0.2, apart from two sites in Si₃N₄. Where we compared them, HSE06's gaps of such cells lay from about 1.5 eV under measured ones (SiO₂ and AlN) to about 1 over (Nb₂O₅), so whether a level near an edge is in a real film's gap isn't settled.", "check_against_measurements": "In HSE06, eleven vertical levels in amorphous oxides were 0.9 eV from measured absorption, photoemission and detrapping energies (root mean square), which misses our bar of 0.6, though an absorption also has the attraction that these leave out. The error in a change was 1.2 eV, against 2.1 for predicting none. HSE06's thermodynamic levels in two silicate glasses failed against redox potentials in melts: under 80% of pairs were in order, and changes were worse than predicting none. A melt compensates each charge and these cells don't, and the errors follow the defect's charge, by about 1 eV for each unit.", "definitions": "A level is the Fermi level at which two relaxed charges are equal in energy, whatever barrier lies between them. A vertical level keeps the atoms of its first charge, and has no attraction between electron and hole. Each method's edges are its own highest filled and lowest empty levels of the same cell with nothing added. They can be tail states, and they and the film's own traps can lie on the miscoordinated atoms that a fast quench leaves. U is the level at which a charge gains an electron less that at which it loses one. It is given only at sites where every carrier is on or beside the defect, so its mean needn't be the difference of the mean levels. A carrier counts as spread if under about half of it lies in a sphere of 15 atoms' volume. So small a cell can't hold a shallow, hydrogen-like state. A state with no unpaired electron is spin-restricted. Each method has its own state of each charge, which is the lowest that it found, except that one with a spread carrier has to be 0.7 eV lower to count, and one with a carrier trapped elsewhere 0.5 eV. Charges that weren't tried can be lower, as the film itself can trap further carriers. A bond is any contact within 0.45 Å of the covalent radii's sum that no third atom bridges at over 80°. Formation energies have the Fermi level at the method's own valence edge, and exchange atoms with H₂ molecules. They leave out what the glass itself gained, where undoing the defect shows a gain. An atom's spin or share is that in its Voronoi cell.", "charges_tried": ["+1", "0", "−1"], "site": "1 of 12", "place_angstrom": [8.38, 6.92, 2.63], "the_host_cells_atoms_by_number_of_bonds_in_r2scan": {"La": {"5": 2, "6": 22, "7": 17, "8": 1}, "O": {"3": 2, "4": 44, "5": 15, "6": 2}}, "structure_before_relaxing_made_from_the_r2scan_host": {"lattice_angstrom": [[12.027, 0.23, 0.23], [0.225, 12.414, -0.317], [0.245, -0.328, 12.133]], "positions_angstrom": {"La1": [8.21, 11.82, 6.51], "La2": [6.06, 0.1, 10.28], "La3": [2.31, 11.12, 9.7], "La4": [4.23, 10.18, 3.52], "La5": [5.82, 3.58, 11.82], "La6": [10.24, 11.91, 10.28], "La7": [8.06, 4.83, 2.61], "La8": [2.68, 5.59, 10.48], "La9": [1.64, 2.22, 10.28], "La10": [10.46, 7.85, 5.32], "La11": [8.44, 8.94, 8.68], "La12": [3.69, 0.41, 1.14], "La13": [8.68, 6.9, 11.78], "La14": [6.08, 7.59, 5.55], "La15": [1.89, 1.33, 4.78], "La16": [4.69, 2.47, 7.89], "La17": [1.86, 6.72, 3.96], "La18": [10.92, 2.04, 8.06], "La19": [7.89, 3.05, 5.91], "La20": [10.48, 9.98, 0.78], "La21": [12.02, 8.44, 9.94], "La22": [5.65, 0.74, 4.33], "La23": [10.21, 0.74, 4.25], "La24": [6.44, 10.21, 0.36], "La25": [6.69, 5.4, 8.74], "La26": [4.8, 11.11, 6.89], "La27": [12.77, 10.44, 3.64], "La28": [10.15, 3.08, 11.61], "La29": [5.02, 7.0, 1.94], "La30": [11.16, 4.2, 4.68], "La31": [8.05, 9.98, 3.64], "La32": [2.45, 8.18, 7.1], "La33": [12.13, 0.87, 1.32], "La34": [2.09, 3.74, 1.67], "La35": [11.43, 6.48, 1.63], "La36": [10.75, 5.68, 8.29], "La37": [7.64, 1.15, 1.41], "La38": [1.79, 4.49, 6.97], "La39": [4.96, 8.41, 9.93], "La40": [-0.36, 10.62, 6.63], "La41": [4.68, 4.27, 4.52], "La42": [2.13, 8.89, 0.52], "O43": [6.67, 15.31, 3.55], "O44": [10.18, 0.83, 12.66], "O45": [6.18, 3.08, 9.66], "O46": [8.02, 11.68, 11.45], "O47": [12.71, 5.19, 3.24], "O48": [3.74, 9.72, 8.36], "O49": [10.08, 10.51, 5.04], "O50": [8.19, 8.41, 5.53], "O51": [3.61, -0.27, 5.23], "O52": [4.93, 5.98, 10.16], "O53": [11.24, 11.61, 2.31], "O54": [4.13, 9.05, 5.65], "O55": [0.99, 9.72, 8.24], "O56": [7.79, 3.27, 0.75], "O57": [0.81, 8.76, 5.38], "O58": [8.37, 9.17, 1.33], "O59": [9.26, 3.05, 3.93], "O60": [9.66, 4.15, 6.99], "O61": [2.84, 3.67, 8.86], "O62": [6.36, 1.2, 6.61], "O63": [0.34, 0.31, 9.21], "O64": [3.15, 6.08, 5.79], "O65": [12.26, -0.14, 5.5], "O66": [0.18, 1.83, 3.12], "O67": [6.65, 5.93, 0.74], "O68": [6.82, 10.91, 8.23], "O69": [5.76, 1.3, 12.34], "O70": [12.46, 2.97, 6.36], "O71": [11.65, 3.73, 9.54], "O72": [9.92, 6.11, 3.69], "O73": [10.47, 8.05, 7.76], "O74": [12.19, 3.25, 0.33], "O75": [6.25, 5.93, 3.83], "O76": [5.4, -0.7, 2.39], "O77": [9.75, 11.13, 8.1], "O78": [3.37, 2.08, 2.91], "O79": [2.57, 8.07, 10.4], "O80": [2.37, 11.26, 1.96], "O81": [3.37, 2.91, 5.96], "O82": [1.17, 6.3, 8.57], "O83": [11.95, 6.03, 6.03], "O84": [6.0, 8.74, 3.21], "O85": [3.52, 5.35, 2.78], "O86": [7.18, 8.46, 10.69], "O87": [1.92, 6.2, 12.65], "O88": [3.96, 0.41, 8.9], "O89": [8.23, 12.45, 3.33], "O90": [9.57, 5.42, 0.74], "O91": [2.79, 8.46, 2.81], "O92": [9.47, 1.61, 9.86], "O93": [2.41, 12.83, 11.41], "O94": [6.44, 10.93, 5.06], "O95": [6.06, 4.38, 6.74], "O96": [6.32, 7.57, 7.95], "O97": [8.83, 6.16, 9.56], "O98": [11.71, 8.67, 2.54], "O99": [3.4, 3.55, 11.76], "O100": [4.47, 8.76, 0.38], "O101": [9.95, 9.49, 10.46], "O102": [0.57, 10.22, 11.31], "O103": [11.13, 7.52, 11.95], "O104": [4.73, -1.43, 11.38], "O105": [9.4, 1.2, 6.42], "H106": [8.38, 6.92, 2.63]}}, "gap_in_hse06_ev": 4.92, "gap_in_r2scan_ev": 3.86, "levels": [{"charges": "+1/0", "above_valence_edge_in_hse06_ev": 4.35, "below_conduction_edge_in_hse06_ev": 0.57, "above_valence_edge_in_r2scan_ev": 3.53}, {"charges": "0/−1", "above_valence_edge_in_hse06_ev": 2.41, "below_conduction_edge_in_hse06_ev": 2.51, "above_valence_edge_in_r2scan_ev": 1.48}, {"charges": "+1/−1", "above_valence_edge_in_hse06_ev": 3.38, "below_conduction_edge_in_hse06_ev": 1.54, "above_valence_edge_in_r2scan_ev": 2.5}], "vertical_levels": [{"from_charge": "0", "to_charge": "+1", "above_valence_edge_in_hse06_ev": 2.72, "below_conduction_edge_in_hse06_ev": 2.2}, {"from_charge": "−1", "to_charge": "0", "above_valence_edge_in_hse06_ev": 0.15, "below_conduction_edge_in_hse06_ev": 4.77}], "u_by_charge_in_hse06_ev": {"0": -1.94}, "states_in_hse06": [{"charge": "+1", "unpaired_electrons": 0, "carriers": "on or beside the defect", "lowest_of_the_charges_tried_at_fermi_levels": "below 3.38 eV", "formation_energy_in_hse06_ev": -3.42, "formation_energy_in_r2scan_ev": -2.48, "correction_included_in_hse06_ev": 0.08, "bonds_of_the_added_H": "O at 0.98, La at 2.56 Å", "other_minima": [{"uncorrected_energy_over_this_in_hse06_ev": 0.32, "unpaired_electrons": 0}], "unpaired_electrons_tried_in_either_method": [0], "starts": {"HSE06": 2, "r²SCAN": 25}, "largest_force_ev_per_angstrom": 0.051, "relaxed_positions_of_atoms_that_moved_over_0.15_angstrom": {"La6": [10.35, 12.05, 10.22], "La7": [7.93, 4.66, 2.6], "La10": [10.59, 8.0, 5.69], "La11": [8.48, 9.17, 8.89], "La13": [8.6, 6.77, 11.89], "La36": [10.68, 5.6, 8.49], "La40": [-0.21, 10.84, 6.7], "O47": [12.59, 5.32, 3.22], "O50": [8.32, 8.21, 5.17], "O63": [0.27, 0.23, 9.07], "O67": [6.56, 5.82, 0.84], "O72": [9.76, 6.26, 3.8], "O73": [10.33, 7.94, 7.99], "O78": [3.15, 2.08, 2.77], "O90": [9.53, 5.37, 0.93], "O96": [6.52, 7.55, 7.94], "O97": [8.83, 5.56, 9.93], "O98": [11.86, 8.76, 2.26], "O101": [10.12, 9.69, 10.46], "O102": [0.77, 10.03, 11.34], "O103": [10.95, 7.45, 11.83], "H106": [8.99, 6.81, 4.07]}}, {"charge": "0", "unpaired_electrons": 1, "carriers": "on or beside the defect", "formation_energy_in_hse06_ev": 0.93, "formation_energy_in_r2scan_ev": 1.05, "bonds_of_the_added_H": "O at 0.98 Å", "atoms_with_most_spin": [{"atom": "H106", "spin": 0.32}, {"atom": "La20", "spin": 0.1, "from_the_added_atom_angstrom": 4.2, "bonds": "O at 2.31, O at 2.43, O at 2.44, O at 2.46, O at 2.50, O at 2.54 Å"}], "unpaired_electrons_tried_in_either_method": [1], "starts": {"HSE06": 1, "r²SCAN": 23}, "largest_force_ev_per_angstrom": 0.027, "relaxed_positions_of_atoms_that_moved_over_0.15_angstrom": {"La1": [8.25, 11.67, 6.41], "La3": [2.43, 11.01, 9.72], "La6": [10.29, 12.05, 10.17], "La7": [7.89, 4.59, 2.65], "La10": [10.53, 8.08, 5.77], "La11": [8.48, 9.17, 8.86], "La13": [8.59, 6.61, 11.87], "La14": [6.31, 7.94, 5.74], "La25": [6.76, 5.22, 8.79], "La30": [11.12, 4.33, 4.76], "La31": [8.14, 10.21, 3.51], "La33": [12.09, 1.04, 1.36], "La34": [2.05, 3.92, 1.66], "La36": [10.67, 5.57, 8.5], "La37": [7.65, 0.83, 1.26], "La39": [5.04, 8.28, 9.93], "La40": [-0.16, 10.92, 6.72], "La41": [4.71, 4.57, 4.79], "O43": [6.57, 15.51, 3.68], "O45": [6.07, 2.89, 9.67], "O46": [7.99, 11.76, 11.06], "O47": [12.61, 5.38, 3.27], "O49": [10.33, 10.63, 4.99], "O50": [8.34, 8.86, 5.93], "O56": [7.77, 3.1, 0.84], "O58": [8.42, 10.72, 1.33], "O59": [9.23, 3.18, 4.1], "O60": [9.56, 4.13, 7.11], "O62": [6.3, 1.07, 6.63], "O63": [0.22, 0.18, 8.96], "O64": [3.02, 6.13, 5.88], "O65": [12.36, -0.01, 5.47], "O66": [0.05, 1.96, 3.16], "O67": [6.56, 5.72, 0.88], "O72": [9.82, 6.42, 3.96], "O73": [10.32, 7.89, 8.12], "O75": [6.25, 6.24, 4.07], "O76": [5.4, -0.52, 2.36], "O78": [3.08, 2.06, 2.68], "O79": [2.7, 7.97, 10.33], "O80": [2.48, 11.15, 2.01], "O83": [11.78, 6.06, 6.22], "O84": [6.21, 9.04, 2.65], "O86": [7.34, 8.37, 10.8], "O87": [1.85, 6.09, 12.56], "O88": [3.82, 0.35, 8.85], "O89": [8.18, 12.64, 3.59], "O90": [9.53, 5.32, 1.03], "O91": [3.03, 8.38, 2.79], "O92": [9.52, 1.76, 9.84], "O94": [6.38, 10.81, 4.98], "O95": [6.03, 4.22, 6.87], "O96": [6.49, 7.44, 8.0], "O97": [8.83, 5.3, 10.06], "O98": [12.11, 8.78, 2.19], "O100": [4.55, 8.58, 0.26], "O101": [10.15, 9.71, 10.49], "O102": [0.81, 9.98, 11.35], "O103": [10.88, 7.38, 11.8], "H106": [9.29, 7.03, 3.42]}}, {"charge": "−1", "unpaired_electrons": 0, "lowest_of_the_charges_tried_at_fermi_levels": "above 3.38 eV", "formation_energy_in_hse06_ev": 3.35, "formation_energy_in_r2scan_ev": 2.53, "correction_included_in_hse06_ev": 0.03, "bonds_of_the_added_H": "La at 2.64, La at 2.69, La at 2.72 Å", "other_minima": [{"uncorrected_energy_over_this_in_hse06_ev": 0.05, "unpaired_electrons": 0}], "unpaired_electrons_tried_in_either_method": [0], "starts": {"HSE06": 2, "r²SCAN": 19}, "largest_force_ev_per_angstrom": 0.013, "relaxed_positions_of_atoms_that_moved_over_0.15_angstrom": {"La10": [10.29, 7.75, 5.52], "La14": [6.24, 7.67, 5.64], "La36": [10.56, 5.56, 8.31], "O49": [10.25, 10.39, 4.85], "O50": [8.17, 8.82, 5.75], "O60": [9.8, 3.86, 7.03], "O73": [10.45, 8.01, 7.96], "O78": [3.23, 2.05, 2.8], "O83": [11.81, 5.96, 6.12], "O97": [8.79, 5.55, 9.88], "O98": [11.95, 8.77, 2.17], "O101": [10.04, 9.64, 10.41], "O102": [0.73, 10.05, 11.3], "O103": [10.96, 7.45, 11.85], "H106": [8.49, 6.24, 6.82]}}]}